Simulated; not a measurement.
{"formula": "SrV3O7", "space_group": "Pmmn", "property": "dielectric response", "method": {"name": "PBEsol+U (U = 2.4 eV on V) perturbation theory, at 0 K, in its magnetic order", "program": "dft", "known_error": "In our tests of PBEsol on magnetic insulators, nearly all with a U, the electronic permittivity was typically 17% above the measured one (17 crystals, whose mean errors ran from 5 to 40%), and the static one typically 15% off, mostly too high, and at worst by about 43% (19, many measured at room temperature)."}, "notes": ["The indices and the reflectance, at normal incidence, hold well below the gap and above the vibrations, and the polarisability is by Clausius and Mossotti's relation. A single permittivity is a mean over directions, and the single index and the reflectance follow from the mean electronic permittivity. The principal indices are listed lowest first, and the birefringence is their spread.", "Tensors have x along a and y in the plane of a and b, and a Born tensor is that of the atom at its site's listed position, with a row for each direction of the field. An element's sites are numbered in the structure's order.", "The listed frequencies are harmonic, at Γ and transverse, with each degenerate set given once. Stability away from Γ wasn't calculated.", "The remaining notes are on the crystal's structure and ground state.", "r²SCAN+U can choose the wrong magnetic order, or give one to a crystal that really has none.", "A U can give moments to a compound with one d electron that really has none, as it does the metal SrVO₃, and VO₂, whose ions really pair."], "structure": {"origin_choice": 2, "cell": {"a": 5.271, "b": 10.495, "c": 5.4}, "sites": [["Sr", "2a", 0.25, 0.25, 0.1446], ["V", "2b", 0.25, 0.75, 0.4094], ["V", "4e", 0.25, 0.0167, 0.622], ["O", "2b", 0.25, 0.75, 0.1084], ["O", "4e", 0.25, 0.049, 0.9143], ["O", "8g", 0.0132, 0.6205, 0.5385]], "relaxed_in": "r²SCAN+U (U = 1 eV on V)", "starting_structure": "a measured one from the Crystallography Open Database"}, "values": {"static_permittivity": 8.51, "electronic_permittivity": 3.97, "ionic_permittivity": 4.53, "refractive_index": 1.99, "principal_refractive_indices": [1.949, 1.99, 2.041], "birefringence": 0.093, "reflectance_below_the_gap": 0.11, "electronic_polarisability_Å3_per_formula_unit": 17.7, "static_permittivity_tensor": [[10.2, 0, 0], [0, 8.11, 0], [0, 0, 7.18]], "electronic_permittivity_tensor": [[3.96, 0, 0], [0, 4.17, 0], [0, 0, 3.8]], "born_charges_e": [{"site": "Sr", "mean": 2.79, "tensor": [[2.32, 0, 0], [0, 2.86, 0], [0, 0, 3.21]]}, {"site": "V1", "mean": 3.28, "tensor": [[2.86, 0, 0], [0, 4.29, 0], [0, 0, 2.7]]}, {"site": "V2", "mean": 3.13, "tensor": [[3.5, 0, 0], [0, 2.9, 0.46], [0, 0.11, 2.99]]}, {"site": "O1", "mean": -1.36, "tensor": [[-0.9, 0, 0], [0, -0.74, 0], [0, 0, -2.45]]}, {"site": "O2", "mean": -1.49, "tensor": [[-0.7, 0, 0], [0, -1.14, -0.93], [0, -0.59, -2.62]]}, {"site": "O3", "mean": -2.0, "tensor": [[-2.47, -0.47, -0.25], [-0.46, -2.48, 0.13], [-0.1, -0.01, -1.05]]}], "infrared_active_frequencies_cm-1": [93, 97, 125, 149, 158, 188, 191, 203, 262, 274, 285, 309, 372, 382, 459, 484, 487, 548, 556, 649, 650, 708, 938, 954, 973], "permittivity_that_each_adds": [1.18, 0.0, 0.03, 0.78, 0.18, 0.03, 0.01, 0.02, 0.0, 0.13, 0.02, 0.01, 0.0, 0.16, 0.17, 0.1, 0.0, 0.84, 0.59, 0.04, 0.0, 0.01, 0.03, 0.03, 0.18], "other_optical_frequencies_cm-1": [77, 77, 99, 107, 109, 140, 170, 191, 207, 208, 213, 214, 252, 253, 267, 286, 309, 316, 325, 336, 336, 388, 392, 412, 418, 436, 448, 510, 519, 538, 553, 572, 576, 683, 684, 930, 987, 1004], "highest_polar_longitudinal_frequency_cm-1": 1048}, "ground_state": {"method": "r²SCAN+U", "program": "dft", "energy_above_hull_meV_per_atom": 10, "magnetic_order": "antiferromagnetic"}, "notes_on_the_results": {"notes": ["Perturbation theory here doesn't take r²SCAN+U with spin, so the crystal was relaxed again in PBEsol+U, with a U of 2.4 eV on V. These results are for that crystal, and the structure that is given is the one from which it began. The new cell is 0.4% smaller, and its gap on the k-mesh is 2.16 eV.", "Of the 4.53 that the ions add to the mean permittivity, 1.18 comes from the vibration at 93 cm⁻¹ (kinetic energy 65% Sr and 27% O), 0.84 from that at 548 cm⁻¹ (69% O and 31% V) and 0.78 from that at 149 cm⁻¹ (69% Sr, 19% O and 12% V). The polar vibrations' mean frequency, weighted by what each adds and taken over inverse squares, is 153 cm⁻¹.", "The lowest optical vibration's kinetic energy is 62% O and 38% V, and the highest one's 74% O and 25% V.", "The structure's symmetry forbids piezoelectricity."]}, "run_times": {"this_property": ["PBEsol+U single point, 4 runs (22 atoms, spin-polarised): from 18 s (18 k-points, light settings) to 50 s (36 k-points) on 4 vCPUs, summing to 1.8 min.", "PBEsol+U single point (22 atoms, 144 k-points, spin-polarised): 44 s on 16 vCPUs (AMD EPYC).", "PBEsol+U search for the lowest filling of the orbitals, 2 runs (22 atoms, 8 k-points, spin-polarised, light settings): 10 to 13 s each on 4 vCPUs (Intel Xeon).", "PBEsol+U relaxation (22 atoms, 36 k-points, spin-polarised, 9 steps): 2.2 min on 16 vCPUs (AMD EPYC).", "PBEsol+U single point with band energies, 3 runs (22 atoms, 144 k-points, spin-polarised): from 27 s (bands at 7 k-points) to 78 s (bands at 25 k-points) on 16 vCPUs, summing to 3.0 min.", "PBEsol+U DFPT Γ-point phonons, permittivity and Born charges with their ground state (22 atoms, 48 k-points, 192-point k-mesh for the field's response in a reduced basis, spin-polarised): 22 min on 16 vCPUs (AMD EPYC).", "Together these used 7.5 vCPU-hours."]}}